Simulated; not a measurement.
{"formula": "K2Ru3O8", "space_group": "C2/m", "property": "magnetic ordering temperature, exchange couplings and magnons", "method": {"name": "r²SCAN linear response, with a classical Monte Carlo", "program": "The DFT code and UppASD 6.0.2"}, "notes": ["These values belong to the calculated collinear order, which may well not be the real one, and another order would have others.", "The spins are turned slightly, with all the electrons free to relax, and the energy is mapped on E = −Σ J e·e over pairs of unit vectors, so a positive J favours parallel spins.", "The model leaves out anisotropy, which can hold a collinear order against a small gain.", "The Curie–Weiss temperature is much rougher than an ordering temperature, and can have the wrong sign where couplings compete.", "A coupling's neighbours are the number of such pairs that an atom of its first site has, on average.", "An element's sites are numbered as they come in the structure.", "The remaining notes are on the crystal's structure and ground state.", "r²SCAN can choose the wrong magnetic order, or give one to a crystal that really has none."], "caution": "Some of these results are doubtful; see the notes after them.", "values": {"neel_temperature_K": null, "mean_field_temperature_K": null, "curie_weiss_temperature_K": -852, "model_keeps_the_order": false, "magnon_bandwidth_meV": null, "mean_spins_with_what_they_induce_μB": {"Ru1": 2.27, "Ru2": 1.88}, "chief_couplings": [{"pair": "Ru2–Ru2", "distance_Å": 2.95, "neighbours": 1, "spins": "opposed", "J_meV": -85.5}, {"pair": "Ru2–Ru2", "distance_Å": 3.3, "neighbours": 1, "spins": "parallel", "J_meV": -53.8}, {"pair": "Ru2–Ru2", "distance_Å": 6.14, "neighbours": 2, "spins": "parallel", "J_meV": 5.5}, {"pair": "Ru2–Ru2", "distance_Å": 6.25, "neighbours": 2, "spins": "opposed", "J_meV": 3.3}, {"pair": "Ru2–Ru2", "distance_Å": 6.29, "neighbours": 2, "spins": "half opposed", "J_meV": -0.07}, {"pair": "Ru2–Ru2", "distance_Å": 9.55, "neighbours": 1, "spins": "opposed", "J_meV": -11.4}, {"pair": "Ru1–Ru2", "distance_Å": 3.07, "neighbours": 4, "spins": "opposed", "J_meV": -49.1}, {"pair": "Ru1–Ru2", "distance_Å": 5.28, "neighbours": 4, "spins": "parallel", "J_meV": -2.1}]}, "structure": {"cell": {"a": 12.583, "b": 6.249, "c": 5.175, "beta": 108.93}, "sites": [["K", "4i", 0.2726, 0, 0.8302], ["Ru", "2a", 0, 0, 0], ["Ru", "4h", 0, 0.2641, 0.5], ["O", "4i", 0.0804, 0, 0.3966], ["O", "4i", 0.4047, 0, 0.5203], ["O", "8j", 0.0837, 0.2167, 0.8799]], "relaxed_in": "r²SCAN", "starting_structure": "a calculated one from the Alexandria database"}, "ground_state": {"method": "r²SCAN", "program": "dft", "energy_above_hull_meV_per_atom": 52, "magnetic_order": "antiferromagnetic"}, "notes_on_the_results": {"notes": ["In this calculation it is an insulator, with a gap of 0.24 eV. That is judged on a k-mesh, between whose points so narrow a gap may close.", "All of one atom's couplings add up to: Ru1 +202, Ru2 +136 meV. In such a sum each counts as positive where it favours this order. The model fades them out between 7 and 14 Å, and each sum is of the faded ones, though the chief couplings are given whole. In the model, parallel spins lie 192 meV per spin above this order, with the structure held.", "Cooled in UppASD, the model ends in a spiral or canted state, 2.4 meV per spin below this order. That gain is 3.0% of the cooled state's energy. In that state the Ru1–Ru2 pairs at 3.07 Å that are opposed in this order have a mean cosine of −0.76, and the Ru2–Ru2 pairs at 3.30 Å that are parallel in this order have a mean cosine of +0.15.", "In a classical Monte Carlo (UppASD) the cooled state orders at 209 K, against 645 K in mean field. Since that state isn't the collinear order that was calculated, neither of its temperatures is given as a value. Couplings from small turns may not hold so far from the calculated order, so they suggest only that turning some spins would lower it. In one direction its order has next to no stiffness, since its layers or chains are hardly coupled or since couplings cancel, and a lone layer or chain of such spins never quite orders. So the Monte Carlo's figure is only an estimate: the temperature at which the order spreads across the finite sample that was simulated, or across one of its layers. Whether and where the real crystal orders would depend on its anisotropy and on quantum fluctuations, which are left out.", "The response is on a k-mesh of 80 points, with a smearing of 0.05 eV.", "With the same couplings, quantum spins that all had one S would have mean-field and Curie–Weiss temperatures (S + 1)/S times as large as these classical ones. But the model's moments differ in size, and if the real spins do too, no such factor holds.", "The remaining notes are on the crystal's structure and ground state.", "Without a U, the gap in r²SCAN of a compound with moments on an open d shell can be several times too narrow.", "The ground state leaves out spin–orbit coupling, which is strong on Ru, and can change or remove the moments, and with them the order and any gap."]}, "run_times": {"this_property": ["r²SCAN single point (26 atoms, 40 k-points, spin-polarised, light settings): 11 s on 16 vCPUs (Intel Xeon).", "r²SCAN single point with exchange couplings (26 atoms, 80 k-points, spin-polarised): 3.1 min on 16 vCPUs (Intel Xeon).", "UppASD, classical Heisenberg Monte Carlo temperature scan with the model's ground state (6 spins and 558 couplings per cell, supercells of some thousands of spins): 5.8 min on 2 vCPUs (AMD EPYC).", "Together these used 65 vCPU-minutes."]}}